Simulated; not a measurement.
{"formula": "La3FeSb", "space_group": "Pm-3m", "property": "Bader charges", "method": {"name": "r²SCAN+rVV10, with Bader's analysis of the density", "program": "our DFT code", "known_error": "In our tests on over 100 crystals, our DFT code's and VASP's mean charges of an element differed by 0.01 e in the median, and by about 0.3 e at most, in perchlorates, where our DFT code's match a calculation with all the electrons."}, "notes": ["A Bader charge is not an oxidation state: in a salt it's usually smaller, and in an alloy it also counts how the atoms share the space.", "Our own script averages the atoms' charges, and gives any maximum of the density on a bond between two like atoms of a non-metal or metalloid to those atoms.", "Electrons between the atoms, as in an electride, count as an atom's unless the density has a maximum there.", "The values leave out spin–orbit coupling.", "The remaining notes are on the crystal's structure and ground state.", "r²SCAN puts the magnetic metals Cr, Fe and Co too low in energy beside many of their compounds, so one that has been made can seem unstable, most of all where that element is among its competing phases."], "structure": {"cell": {"a": 5.192}, "sites": [["La", "3c", 0, 0.5, 0.5], ["Fe", "1b", 0.5, 0.5, 0.5], ["Sb", "1a", 0, 0, 0]], "relaxed_in": "r²SCAN+rVV10", "starting_structure": "a calculated one from the Alexandria database"}, "values": {"mean_charges_e": {"La": 0.97, "Fe": -1.1, "Sb": -1.82}, "mean_basin_volumes_Å3": {"La": 25.2, "Fe": 17.6, "Sb": 46.7}}, "ground_state": {"method": "r²SCAN+rVV10", "program": "our DFT code", "energy_above_hull_meV_per_atom": 174, "magnetic_order": "none"}, "run_times": {"this_property": ["Our DFT code, r²SCAN+rVV10 single point with Bader charges (5 atoms, 686 k-points): 16 s on 4 vCPUs (AMD EPYC)."]}}